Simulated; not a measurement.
{"formula": "Rb2SrCeBr8", "space_group": "P2/m", "property": "relaxed structure and formation energy", "method": {"name": "r²SCAN+rVV10", "program": "dft", "known_error": "On compounds with a large volume per atom in our tests, it missed measured formation enthalpies by 0.06 eV per atom and volumes by 1.7% on average. Its competing phases and elements may have used any of our builds. Put on one zero, their energies agreed within 0.13 meV per atom in nine of ten, but about one magnetic run in fifty ended in another state."}, "notes": ["DFT took every step of the relaxation. No distortion of lower symmetry was looked for, except any that an order of spins or orbitals brings, so the crystal may be unstable against one.", "The hull is built from a list of measured and predicted phases of these elements, in the same method. Most of those were relaxed by a learned potential and then loosely by DFT, which in a few left the potential's cell as it was.", "A label such as Br1 counts that element's sites, in the structure's order.", "The formation energy is relative to bcc Rb, fcc Sr (ferromagnetic in r²SCAN+rVV10, unlike the real metal; the moments lower that metal by about 8 meV per Sr atom), fcc Ce and solid Br₂.", "Our list of phases has no other structure of this formula, so none was compared.", "r²SCAN leaves the 4f electron of trivalent Ce at the Fermi level, which can make an insulator a metal. A partly filled 4f shell has several states in r²SCAN, and a calculation can end in one that is up to 0.1 eV per atom above the lowest."], "caution": "Some of these results are doubtful; see the notes after them.", "values": {"formation_energy_eV_per_atom": -1.947, "energy_above_hull_meV_per_atom": 104, "cohesive_energy_eV_per_atom": 3.6, "band_gap_eV": 0.78, "gap_is_direct": true, "least_direct_gap_eV": 0.78, "density_g_per_cm3": 3.61, "volume_Å3_per_atom": 39.79, "magnetic_order": "none", "dimensions_of_bonding": 3, "is_polar": false, "nearest_neighbours_Å": {"Ce–Br": 2.76, "Sr–Br": 2.93, "Rb–Br": 3.29}, "neighbours": {"Rb": "6 Br (2 at 3.29 and 4 at 3.44 Å) [RbBr₆ octahedron, angles 75 to 107°]", "Sr": "6 Br (2 at 2.93 and 4 at 3.14 Å) [SrBr₆ octahedron, angles 75 to 105°]", "Ce": "6 Br (2 at 2.76 and 4 at 2.80 Å) [CeBr₆ octahedron, angles 86 to 94°]", "Br1": "1 Sr at 2.93 Å and 2 Rb at 3.29 Å", "Br2": "1 Ce at 2.76 Å and 2 Rb at 3.44 Å", "Br3": "1 Ce at 2.80 Å, 1 Sr at 3.14 Å and 1 Rb at 3.44 Å"}, "lowest_mixture_of_other_formulas": [{"formula": "Rb2CeBr6", "space_group": "P2_1/c", "share_of_atoms": 0.75, "formation_energy_eV_per_atom": -1.926, "structure_is_from": "Alexandria"}, {"formula": "SrBr2", "space_group": "P4/n", "share_of_atoms": 0.25, "formation_energy_eV_per_atom": -2.424, "structure_is_from": "the Materials Project"}], "energy_above_that_mixture_meV_per_atom": 104, "lower_form_from_a_second_start": {"space_group": "P2/m", "cell": {"a": 6.183, "b": 9.403, "c": 8.278, "beta": 106.71}, "sites": [["Rb", "2i", 0, 0.249, 0], ["Sr", "1g", 0.5, 0, 0.5], ["Ce", "1h", 0.5, 0.5, 0.5], ["Br", "2m", 0.029, 0, 0.2798], ["Br", "2n", 0.0609, 0.5, 0.2995], ["Br", "4o", 0.4381, 0.2755, 0.7111]]}}, "structure": {"cell": {"a": 6.369, "b": 9.105, "c": 8.237, "beta": 88.43}, "sites": [["Rb", "2i", 0, 0.2492, 0], ["Sr", "1g", 0.5, 0, 0.5], ["Ce", "1h", 0.5, 0.5, 0.5], ["Br", "2m", 0.2583, 0, 0.2027], ["Br", "2n", 0.2932, 0.5, 0.2094], ["Br", "4o", 0.2427, 0.2741, 0.6233]], "relaxed_in": "r²SCAN+rVV10", "before_relaxation": {"source": "a calculated one from the Alexandria database", "space_group": "P2/m", "cell": {"a": 7.192, "b": 9.36, "c": 7.896, "beta": 91.91}, "sites": [["Rb", "2i", 0, 0.2473, 0], ["Sr", "1g", 0.5, 0, 0.5], ["Ce", "1h", 0.5, 0.5, 0.5], ["Br", "2m", 0.2643, 0, 0.1876], ["Br", "2n", 0.2939, 0.5, 0.1972], ["Br", "4o", 0.2766, 0.2766, 0.6248]]}}, "notes_on_the_results": {"notes": ["Through its 6 Br, Sr shares edges with 2 Ce. Through its 6 Br, Ce shares edges with 2 Sr. That count leaves out Rb.", "Started from a learned potential's guess instead, DFT relaxes the crystal into another form, with space group P2/m and 38.41 Å³ per atom, which is 3 meV per atom lower.", "Neighbours in that form: Rb has 8 Br (6 at 3.26 to 3.62 and 2 at 4.10 Å). Sr has 6 Br (2 at 2.96 and 4 at 3.21 Å) [SrBr₆ octahedron, angles 72 to 108°]. Ce has 6 Br (2 at 2.75 and 4 at 2.84 Å) [CeBr₆ octahedron, angles 84 to 96°]. Br1 has 1 Sr at 2.96 Å and 2 Rb at 3.26 Å. Br2 has 1 Ce at 2.75 Å and 2 Rb at 3.36 Å. Br3 has 1 Ce at 2.84 Å, 1 Sr at 3.21 Å and 2 Rb at 3.62 and 4.10 Å.", "The other values and the later notes are of the crystal, and not of that form.", "No moments survive from a start with parallel spins.", "The band gap is direct, at the zone-boundary point k = (0.5, 0, 0). Here k is in the reciprocal axes of the conventional cell.", "At its size, the gap in r²SCAN+rVV10 is typically 20 to 40% too narrow, by our tests, and can be under half the real one.", "Its Ce comes out tetravalent, with no moment, which is doubtful in a compound without N, O, F or Cl: in our tests Ce was trivalent in all 30 such compounds that had a gap and a measured structure, though most of their formulas ask for that. So the real crystal, if it exists, may have moments on Ce, and then a narrower gap or none, whatever the method's usual error."]}, "run_times": {"relaxation_and_ground_state": ["The learned potential PET-MAD, first guess at the structure, which DFT may not use (12 atoms): 13 s on 4 vCPUs (Intel Xeon).", "r²SCAN+rVV10 single point, 2 runs (12 atoms, spin-polarised): 26 s (20 k-points) and 30 s (24 k-points) on 4 vCPUs (Intel Xeon).", "r²SCAN+rVV10 single point, 3 runs (12 atoms, 96 k-points): 12 to 18 s each on 16 vCPUs (Intel Xeon), summing to 42 s.", "r²SCAN+rVV10 relaxation, 6 runs (12 atoms): from 4 s (24 k-points, 2 steps) to 33 s (40 k-points, 9 steps) on 16 vCPUs, summing to 91 s.", "r²SCAN+rVV10 single point with band energies, 2 runs (12 atoms, 54 k-points): 13 s (bands at 16 k-points) and 22 s (bands at 102 k-points) on 16 vCPUs (Intel Xeon).", "Together these used 49 vCPU-minutes."]}}